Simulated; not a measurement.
{"formula": "RuPt", "space_group": "P4/nmm", "property": "magnetic ground state among collinear orders", "method": {"name": "r²SCAN", "program": "dft", "known_error": "On metals with no moment on V to Ni or in an f shell in our tests, it told rightly whether a magnet has a net moment or is an antiferromagnet in 4 of 7, gave moments to 7 of 18 that have no magnetic order, and made weak magnets' moments several times too large. Its competing phases and elements may have used one too. Put on one zero, their energies agreed within 0.13 meV per atom in nine of ten, but about one magnetic run in fifty ended in another state."}, "notes": ["The values leave out spin–orbit coupling."], "values": {"magnetic_order": "none", "kind_of_order_is_decided_in_this_method": true, "net_moment_μB_per_formula_unit": 0.0}, "structure": {"origin_choice": 2, "cell": {"a": 2.712, "c": 7.823}, "sites": [["Ru", "2c", 0.25, 0.25, 0.1116], ["Pt", "2c", 0.25, 0.25, 0.6347]], "relaxed_in": "r²SCAN", "starting_structure": "a calculated one from the Alexandria database"}, "ground_state": {"method": "r²SCAN", "program": "dft", "energy_above_hull_meV_per_atom": 0}, "notes_on_the_results": {"notes": ["No lower state came from starting with parallel or opposed spins."]}}